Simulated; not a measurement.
{"material": "amorphous Ta₇₇La₂₃ oxide", "nominal_atomic_percent": {"La": 7.03, "O": 69.42, "Ta": 23.55}, "how_its_cells_were_made": "The learned potential PET-MAD-S 1.6 cooled 6 melts of about 98 atoms (starting temperature 4100 to 4500 K) at 91 to 99 K/ps, with its pressure corrected to DFT's, to 45% of their starting temperature, and then to 300 K in a few ps. VASP, in r²SCAN+rVV10 without spin, then relaxed each glass's atoms and volume at 0 K. Springs kept the hot anions from pairing. So fast a quench leaves more disorder than a real glass has, and the composition may really crystallise or unmix.", "cell": "Number 5 of 6. One cell's values scatter about the glass's.", "atoms_in_the_cell": {"La": 7, "O": 68, "Ta": 23}, "structure": {"method": "A learned potential's quench, last relaxed in r²SCAN+rVV10 by our DFT code.", "cubic_cell_side_angstrom": 11.303, "positions_angstrom": {"La": [[6.27, 7.16, 7.74], [1.21, 6.29, 0.06], [4.34, 2.36, 5.36], [3.91, 9.96, 6.76], [8.22, 10.18, 2.89], [0.57, 8.57, 4.04], [8.44, 1.33, 10.42]], "O": [[6.17, 10.31, 0.62], [1.18, 9.96, 2.05], [8.27, 8.24, 7.19], [1.61, 6.87, 2.64], [8.86, 3.85, 2.92], [0.35, 6.96, 6.32], [5.54, 8.82, 3.11], [11.22, 3.88, 11.0], [4.39, 6.4, 3.8], [10.42, 9.28, 8.53], [9.96, 5.83, 1.35], [10.33, 11.07, 3.48], [9.94, 10.63, 0.89], [1.05, 2.15, 8.9], [7.4, 5.89, 3.16], [6.13, 0.61, 9.81], [5.67, 9.6, 8.19], [9.0, 5.06, 5.75], [0.98, 9.61, 10.42], [10.82, 9.37, 6.08], [2.91, 9.18, 4.31], [10.0, 8.54, 2.61], [2.01, 9.11, 7.6], [1.2, 1.38, 3.1], [8.51, 10.95, 5.46], [2.29, 2.83, 0.07], [10.54, 1.9, 1.07], [10.38, 6.43, 4.04], [3.96, 6.43, 7.57], [11.04, 3.43, 5.12], [10.61, 0.59, 9.99], [10.11, 8.08, 10.95], [5.51, 8.31, 5.73], [4.25, 0.03, 4.91], [11.17, 4.55, 7.4], [5.02, 3.54, 7.3], [4.68, 2.24, 1.1], [4.24, 0.93, 7.59], [7.5, 1.25, 1.24], [5.81, 5.28, 9.06], [6.58, 5.86, 5.55], [1.47, 5.14, 4.68], [0.37, 3.93, 2.46], [3.86, 10.18, 10.36], [1.8, 2.17, 5.72], [0.84, 6.96, 9.18], [8.35, 9.81, 10.23], [3.17, 5.16, 10.17], [2.66, 8.16, 0.54], [8.14, 6.19, 10.04], [8.33, 2.59, 5.08], [6.83, 1.61, 7.08], [7.85, 7.87, 1.34], [3.06, 3.57, 3.65], [6.32, 8.15, 10.21], [7.18, 3.01, 9.3], [5.96, 0.19, 3.14], [4.43, 3.0, 9.73], [3.74, 10.81, 1.75], [7.91, 8.12, 4.06], [8.72, 11.29, 7.98], [6.01, 3.52, 4.26], [5.76, 4.59, 0.34], [2.39, 3.97, 7.54], [10.28, 1.91, 7.08], [1.35, 0.51, 0.38], [8.53, 3.69, 0.09], [3.12, 5.03, 1.46]], "Ta": [[5.49, 1.98, 8.45], [6.13, 7.28, 4.32], [7.07, 4.6, 10.34], [5.69, 9.97, 10.03], [1.23, 3.06, 3.93], [4.25, 10.12, 3.44], [0.71, 2.89, 7.17], [5.77, 0.71, 1.39], [9.2, 9.76, 6.94], [3.92, 3.78, 0.2], [7.61, 4.35, 4.45], [10.44, 10.0, 10.43], [0.53, 8.12, 7.81], [8.58, 1.33, 6.4], [9.96, 3.87, 1.42], [2.8, 5.61, 3.27], [2.4, 9.93, 0.39], [0.66, 2.12, 10.76], [10.85, 5.3, 5.63], [0.06, 0.24, 2.04], [8.21, 7.94, 10.86], [3.85, 4.81, 8.37], [9.09, 6.93, 2.75]]}}, "density": {"method": "The volume that VASP's r²SCAN+rVV10 gave after the learned potential's quench.", "known_error": "It was 4% from the measured density (root mean square) in 45 oxide glasses and dense films.", "g_per_cm3": 7.16}, "thermal_conductivity": {"method": "Calculated by the harmonic theory of Allen and Feldman, in r²SCAN+rVV10 without spin, by our plane-wave PAW DFT code. That relaxed the cell's atoms again at its volume, to 0.003 eV/Å, and found its force constants by perturbation theory, at 500 eV and Γ. They were interpolated to 4×4×4 wavevectors, with the long-ranged forces of the Born charges. A mode's diffusivity sums its couplings to the others by the heat flux, and we gave that sum's delta function a Gaussian's standard deviation of 1 meV, which is four spacings of the lower half of the modes. The modes have Bose–Einstein statistics, and the structure is frozen at every temperature. Anharmonicity, the long free paths of sound waves, any electrons' heat and a film's interfaces are left out.", "known_error": "It usually reads low, and it failed its check on films. For about 55 bulk oxide glasses at room temperature, it gave a median 0.8 of the measured value, and 0.65 to 1.1 for eight in ten. About a quarter of those were measured as diffusivities, which we multiplied by our own heat capacities. For 19 oxide and nitride films the median was 0.8 too, but that range was 0.5 to 1.6, and it predicted the changes between one laboratory's films no better than assuming none. In–Zn and In–Ga–Zn oxides read 0.45 to 0.75, and no oxide of Hf or Zr could be checked. Other temperatures are nearly unchecked, and the cold values can be much lower still, as Si₃N₄'s was at 100 K.", "cautions": ["Some of these results are doubtful; see the notes after them."], "at_300_k_w_per_m_k": 0.659, "along_x_y_and_z_at_300_k_w_per_m_k": [0.723, 0.631, 0.623], "by_temperature_w_per_m_k": {"100 K": 0.359, "150 K": 0.474, "200 K": 0.556, "250 K": 0.615, "300 K": 0.659, "400 K": 0.716, "500 K": 0.749, "600 K": 0.77}, "notes_on_the_results": {"cautions": ["In this cell, some interpolated modes away from Γ are imaginary, and are left out."]}}, "dielectric_response": {"method": "Perturbation theory in r²SCAN+rVV10 by our DFT code, on a shifted 2×2×2 mesh, with the ions' part from the harmonic modes at Γ. One soft mode can dominate that part in a cell.", "known_error": "These weren't themselves checked against measurements. In 356 oxide cells both constants were a median 2% above those of a method in VASP, whose static constant erred by about 25% against measured oxides. That one was 1.6 to 1.8 times too high for five of nine films with much La or Zr, and only 0.4 to 0.6 of the four highest measured constants, those of Nb₂O₅, SrTa₂O₆, LaLuO₃ and a bismuth borate.", "electronic_dielectric_constant": 4.11, "static_dielectric_constant": 21.6, "mean_born_charges_e": {"La": 4.48, "O": -2.47, "Ta": 5.95}}, "run_times": ["r²SCAN+rVV10 relaxation, perturbation theory with a field and Allen–Feldman sums in our DFT code (98 atoms): 586 s on 16 vCPUs (AMD EPYC)."]}